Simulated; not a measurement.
{"formula": "Ra2VCl6", "space_group": "P2_1/c", "property": "altermagnetism and spin splitting", "method": {"name": "r²SCAN+U+rVV10 (U = 1 eV on V)", "program": "dft", "known_error": "Its classing of a given order agreed with a second analysis for all 137 antiferromagnets in our tests, and r²SCAN overstated the largest splitting by 40% in the one metal that we set against photoemission (Yang et al., arXiv:2405.12575)."}, "notes": ["These values belong to the calculated collinear order, which may well not be the real one, and another order would have others.", "The remaining notes are on the crystal's structure and ground state.", "Nearly all the compounds of Ra from which the hull is built are copies of like elements' compounds, so a missing competing phase is likelier than usual.", "In our tests on five chlorides and bromides, the gap in r²SCAN with a U was up to 1.5 eV too narrow.", "r²SCAN+U+rVV10 can choose the wrong magnetic order, or give one to a crystal that really has none."], "caution": "The crystal's structure or ground state is in some doubt; see the notes after the results.", "values": {"is_altermagnet": true, "largest_spin_moment_within_a_sphere_μB": 2.44, "wave_type": "d", "mean_splitting_in_the_top_1_eV_of_filled_states_eV": 0.001, "mean_splitting_in_the_bottom_1_eV_of_empty_states_eV": 0.01, "largest_splitting_in_those_filled_states_eV": 0.008, "is_clearly_below_other_sorts_of_order": false, "best_other_order_less_best_altermagnet_meV_per_magnetic_atom": null}, "structure": {"cell": {"a": 6.976, "b": 6.915, "c": 12.043, "beta": 125.27}, "sites": [["Ra", "4e", 0.2541, 0.0221, 0.7509], ["V", "2a", 0, 0, 0], ["Cl", "4e", 0.2103, -0.0036, 0.2484], ["Cl", "4e", 0.2457, 0.7301, 0.0184], ["Cl", "4e", 0.2892, 0.2278, 0.0205]], "relaxed_in": "r²SCAN+U+rVV10 (U = 1 eV on V)", "starting_structure": "a guess, made by putting other elements into another crystal's structure, with its cell estimated from like compounds, by learned potentials and a fit to DFT's volumes"}, "ground_state": {"method": "r²SCAN+U+rVV10", "program": "dft", "energy_above_hull_meV_per_atom": 0, "magnetic_order": "antiferromagnetic"}, "notes_on_the_results": {"notes": ["In the calculated order, spins are parallel out to 6.92 Å, and opposed in all of the V–V pairs at 6.95 Å and in none at 6.98 Å. The real crystal's pattern can be another.", "It is an altermagnet, of d-wave type. No translation or inversion takes one spin's atoms to the other's, but a twofold screw rotation does. So the two spins' bands are split, with a sign that changes across two surfaces through Γ. Of the orders that were searched, the best that isn't an altermagnet came out no higher than it. That compares the best order of each sort on the structure and k-points of the search's rougher runs, and so leaves out what each gains by relaxing. The two oppose about the same shares of the near pairs of spins, so a list of orders by those shares may show them as one. An order that alternates from cell to cell is no altermagnet. For each of the 7 distinct ways to double the cell, the one that is most like this order was also run, with no atom moved from this order's own relaxed structure. The lowest of those, which alternates across the (1 1 −1) planes, lies within 0.5 meV per V of it, which is too close to rank.", "The splittings leave out spin–orbit coupling, and are between each band and the same band of the other spin at its k-point. A mean splitting is over a mesh of 251 k-points that is skewed to keep off the planes where symmetry allows no splitting. The largest splitting found in the top 1 eV of the filled states is 0.008 eV, between −0.15 and −0.14 eV from the valence top, at a point near k = (0.29, 0.2, −0.76). Bands are paired in order of energy, which understates a splitting where they cross. Here k is in the reciprocal axes of the conventional cell.", "The remaining notes are on the crystal's structure and ground state.", "The crystal's relaxation moved far from the starting structure."]}, "run_times": {"this_property": ["r²SCAN+U+rVV10 single point with band energies (18 atoms, 90 k-points, bands at 125 k-points, spin-polarised): 6.5 min on 16 vCPUs (Intel Xeon).", "r²SCAN+U+rVV10 single point, 8 runs (spin-polarised): from 1.7 min (18 atoms, 64 k-points) to 7.8 min (36 atoms, 32 k-points) on 16 vCPUs (Intel Xeon), summing to 28 min.", "Together these used 9.2 vCPU-hours."]}}